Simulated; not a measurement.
{"formula": "NbSbF10", "space_group": "P-1", "property": "orbital make-up of the electronic states", "method": {"name": "r²SCAN+rVV10, with Löwdin's projections of the states", "program": "our DFT code", "known_error": "In our tests on 61 crystals, our DFT code and VASP agreed within 0.05 eV on a centre and 1 point on a share nine times in ten, but another choice of orbitals often changes a share by 10 to 60% of itself, and typically moves a centre by 0.1 eV, or by 0.3 for an early metal's d and 0.7 for a metal's p."}, "notes": ["Our DFT code projects the states on free atoms' orbitals, made orthogonal by Löwdin's method, and our own script averages over energy, so counts and shares are approximate.", "A shell's centre is the mean energy of the middle 80% of its filled states, over all its element's atoms, and its marks are the means around their 10% and 90% points. Its count includes its share of the bonds, so a formally empty shell has one too.", "What a shell has below the lowest energy that is counted, as in the 2s bands of N, O and F, is left out, so its count can be short.", "Energies are from the valence-band top, and states are counted down to −12 eV, or −17 for Sb 5s. A shell may have gaps between its marks, so its centre is a mean and needn't be a level. Weight in a distant band can pull a mark far out, and the centre too.", "The shares of the highest filled and the lowest empty state are means over any states that are degenerate with them. Those within 0.3 eV can differ, since a flatter band nearby can outweigh that state.", "The rest of the states lies in shells that aren't named, such as most elements' outer s, or in no orbital, as between the atoms. Most metals' empty p shells aren't projected on, so their neighbours' counts and shares take in part of that weight.", "These states are calculated without spin–orbit coupling, which would split Sb 5p.", "The remaining notes are on the crystal's structure and ground state.", "The gap of a halide in r²SCAN+rVV10 is typically 25 to 35% too narrow, by our tests."], "values": {"filled_shells": {"Nb 4d": {"electrons_per_atom": 2.2, "centre_eV": -3.3, "lower_mark_eV": -4.4, "upper_mark_eV": -2.3}, "Sb 5s": {"electrons_per_atom": 0.6, "centre_eV": -6.93, "lower_mark_eV": -7.0, "upper_mark_eV": -5.3}, "Sb 5p": {"electrons_per_atom": 0.8, "centre_eV": -3.48, "lower_mark_eV": -4.6, "upper_mark_eV": -1.5}, "F 2p": {"electrons_per_atom": 5.5, "centre_eV": -1.64, "lower_mark_eV": -3.8, "upper_mark_eV": -0.3}}, "shares_within_0.3_eV_of_the_valence_band_top_percent": {"F 2p": 99}, "shares_within_0.3_eV_of_the_conduction_band_bottom_percent": {"Nb 4d": 71, "F 2p": 23, "Sb 5s": 1, "the rest": 5}, "shares_of_the_highest_filled_state_percent": {"F 2p": 100}, "shares_of_the_lowest_empty_state_percent": {"Nb 4d": 66, "F 2p": 23, "Sb 5s": 2, "Sb 5p": 1, "the rest": 8}}, "structure": {"cell": {"a": 5.526, "b": 7.083, "c": 9.166, "alpha": 87.47, "beta": 74.67, "gamma": 79.65}, "sites": [["Nb", "2i", 0.1697, 0.3588, 0.2123], ["Sb", "2i", 0.4712, 0.2316, 0.6876], ["F", "2i", 0.0309, 0.1828, 0.1393], ["F", "2i", 0.0438, 0.3344, 0.417], ["F", "2i", 0.2099, 0.4644, 0.7411], ["F", "2i", 0.2139, 0.0956, 0.6862], ["F", "2i", 0.2018, 0.5356, 0.0567], ["F", "2i", 0.2581, 0.9749, 0.3565], ["F", "2i", 0.2931, 0.5946, 0.3039], ["F", "2i", 0.435, 0.1971, 0.8955], ["F", "2i", 0.4837, 0.7017, 0.5155], ["F", "2i", 0.499, 0.7568, 0.8206]], "relaxed_in": "r²SCAN+rVV10", "starting_structure": "a calculated one from the Open Quantum Materials Database"}, "ground_state": {"method": "r²SCAN+rVV10", "program": "our DFT code", "energy_above_hull_meV_per_atom": 0, "magnetic_order": "none"}, "run_times": {"this_property": ["Our DFT code, r²SCAN+rVV10 single point with density of states (24 atoms, 60 k-points, 616-point k-mesh for the density of states): 73 s on 16 vCPUs (AMD EPYC)."]}}